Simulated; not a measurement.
{"formula": "Cs2NpAt6", "space_group": "Fm-3m", "property": "altermagnetism and spin splitting", "method": {"name": "r²SCAN+rVV10", "program": "dft", "known_error": "Its classing of a given order agreed with a second analysis for all 137 antiferromagnets in our tests, so it is as sure as the calculated order and structure."}, "notes": ["These values belong to the calculated collinear order, which may well not be the real one, and another order would have others.", "The values leave out spin–orbit coupling.", "The remaining notes are on the crystal's structure and ground state.", "Nearly all the compounds of At from which the hull is built are copies of like elements' compounds, so a missing competing phase is likelier than usual.", "Spin–orbit coupling, left out unless a result names it, is strong in At. In our r²SCAN tests it raised four astatides' formation energies by 0.2 eV per At atom, lowered KAtF₄'s by as much, and narrowed the astatides' gaps by up to 0.9 eV.", "A partly filled 5f shell has several states in r²SCAN, and a calculation can end in one that is up to 0.1 eV per atom above the lowest, with another gap and another ranking of the magnetic orders.", "The moments on neptunium are the spins alone, without the orbital moment, which opposes the spin and is usually as large or larger. The real moments on neptunium, and their order, may be quite different, or they may vanish.", "Spin–orbit coupling, which is left out, splits the 5f bands of neptunium, and may change the band gap markedly.", "With moments on an open 5f shell, the gap in r²SCAN+rVV10 was typically one to two thirds of HSE06's in our tests, both without spin–orbit coupling, which may narrow them.", "r²SCAN+rVV10 can choose the wrong magnetic order, or give one to a crystal that really has none."], "values": {"is_altermagnet": false, "largest_spin_moment_within_a_sphere_μB": 3.25}, "structure": {"cell": {"a": 12.079}, "sites": [["Cs", "8c", 0.25, 0.25, 0.25], ["Np", "4a", 0, 0, 0], ["At", "24e", 0.255, 0, 0]], "relaxed_in": "r²SCAN+rVV10", "starting_structure": "a guess, made by putting other elements into another crystal's structure, with its cell estimated from like compounds, by learned potentials and a fit to DFT's volumes"}, "ground_state": {"method": "r²SCAN+rVV10", "program": "dft", "energy_above_hull_meV_per_atom": 0, "magnetic_order": "antiferromagnetic"}, "notes_on_the_results": {"notes": ["In the calculated order, spins are opposed in 2/3 of the Np–Np pairs at 8.54 Å and in none at 12.08 Å. The real crystal's pattern can be another.", "It isn't an altermagnet, since a translation takes one spin's atoms to the other's, which makes the two spins' bands the same at every k-point. None of the orders that were searched is one."]}}